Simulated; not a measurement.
{"formula": "LaTe", "space_group": "P6_3/mmc", "property": "relaxed structure and formation energy", "method": {"name": "r²SCAN+rVV10", "program": "dft"}, "notes": ["A learned potential took the relaxation's first steps, and DFT finished it. No distortion of lower symmetry was looked for, except any that an order of spins or orbitals brings, so the crystal may be unstable against one.", "The values with spin–orbit coupling rest on a further run, with no atom moved and the spins started along c. All the others leave it out.", "The hull is built from a list of measured and predicted phases of these elements, in the same method. Most of those were relaxed by a learned potential and then loosely by DFT, which in a few left the potential's cell as it was.", "The states at the Fermi level are averaged over about 0.1 eV.", "The formation energy is relative to double hcp La and trigonal Te."], "caution": "Some of these results are doubtful; see the notes after them.", "structure": {"cell": {"a": 4.398, "c": 8.098}, "sites": [["La", "2c", "1/3", "2/3", 0.25], ["Te", "2a", 0, 0, 0]], "relaxed_in": "r²SCAN+rVV10", "before_relaxation": {"source": "a calculated one from the Alexandria database", "space_group": "P6_3/mmc", "cell": {"a": 4.448, "c": 7.943}, "sites": [["La", "2c", "1/3", "2/3", 0.25], ["Te", "2a", 0, 0, 0]]}}, "values": {"formation_energy_eV_per_atom": -1.799, "energy_above_hull_meV_per_atom": 44, "cohesive_energy_eV_per_atom": 5.17, "band_gap_eV": 0.0, "states_at_fermi_level_per_eV_per_atom": 0.23, "unenhanced_sommerfeld_coefficient_mJ_per_K2_per_mol_of_atoms": 0.55, "density_g_per_cm3": 6.53, "volume_Å3_per_atom": 33.91, "magnetic_order": "antiferromagnetic", "kind_of_order_is_decided_in_this_method": true, "net_moment_μB_per_formula_unit": 0.0, "formation_energy_with_spin_orbit_eV_per_atom": -1.793, "band_gap_with_spin_orbit_eV": 0.0, "states_at_fermi_level_with_spin_orbit_per_eV_per_atom": 0.24, "dimensions_of_bonding": 3, "is_polar": false, "nearest_neighbours_Å": {"La–Te": 3.25}, "neighbours": {"La": "6 Te at 3.25 Å [LaTe₆ trigonal prism]", "Te": "6 La at 3.25 Å"}, "lowest_mixture_of_other_formulas": [{"formula": "La5Te6", "space_group": "C2/m", "share_of_atoms": 0.611, "formation_energy_eV_per_atom": -1.848, "structure_is_from": "OQMD"}, {"formula": "La4Te3", "space_group": "I-43d", "share_of_atoms": 0.389, "formation_energy_eV_per_atom": -1.552, "structure_is_from": "Alexandria"}], "energy_above_that_mixture_meV_per_atom": -66}, "measured": ["Measured on LaTe (NaCl type, Fm-3m): Sommerfeld coefficient 2.62 mJ/(K²·mol of atoms) (separated from specific heat at medium temperatures).", "Measured on LaTe (NaCl type, Fm-3m): band gap 0 eV (a metal, no gap).", "Measured on LaTe (cubic, Fm-3m): density 6.68 g/cm³ (theoretical density).", "Measured on LaTe (Fm-3m): formation enthalpy -279.2 kJ/mol (298 K, Knudsen effusion mass spectrometry).", "Measured on LaTe (Fm-3m): volume 33.11 Å³/atom (diffraction).", "Measured on LaTe (Fm-3m): volume 32.91 Å³/atom (diffraction)."], "notes_on_the_results": {"notes": ["Through its 6 Te, La shares edges with 12 La, and corners with 6 La (La–Te–La 180°).", "The crystal lies 44 meV per atom above another structure of this formula, a measured one (COD 4344351) in space group Fm-3m. That structure has a formation energy of −1.842 eV per atom and 33.8 Å³ per atom, and is listed with 2 atoms in its primitive cell. On its own mesh of k-points, that structure's gap is zero in r²SCAN+rVV10.", "Only some starts reach its moments, and DFT often gives such a metal moments that the real one lacks, so this one's may not be real.", "It has no gap, as the valence and conduction bands overlap, by at least 0.65 eV.", "With spin–orbit coupling it has no gap, as the valence and conduction bands overlap by at least 0.66 eV. Without it there is none, as they overlap by at least 0.65 eV. The two overlaps come from different k-points, so a change in them needn't all be the coupling's."], "on_the_method": {"known_error": "On compounds with a large volume per atom in our tests, it missed measured formation enthalpies by 0.06 eV per atom and volumes by 1.7% on average. Its competing phases and elements may have used any of our builds. Put on one zero, their energies agreed within 0.13 meV per atom in nine of ten, but about one magnetic run in fifty ended in another state."}}, "run_times": {"relaxation_and_ground_state": ["The learned potential PET-MAD, first guess at the structure, which DFT may not use (4 atoms): 15 s on 4 vCPUs (Intel Xeon).", "r²SCAN+rVV10 single point, 9 runs: from 6 s (4 atoms, 75 k-points, spin-polarised) to 19 s (8 atoms, 192 k-points, spin-polarised, light settings) on 4 vCPUs (Intel Xeon), summing to 88 s.", "r²SCAN+rVV10 single point, 3 runs (8 atoms, spin-polarised, light settings): from 4 s to 16 s (both of those: 160 k-points) on 16 vCPUs, summing to 34 s.", "r²SCAN+rVV10 relaxation (4 atoms, 405 k-points, 4 steps): 13 s on 4 vCPUs (Intel Xeon).", "r²SCAN+rVV10 relaxation, 3 runs (4 atoms, 4 steps): from 9 s (2,025 k-points) to 31 s (2,025 k-points, spin-polarised) on 16 vCPUs (Intel Xeon), summing to 52 s.", "r²SCAN+rVV10 single point with band energies, 3 runs (4 atoms, 2,025 k-points, spin-polarised): from 27 s (bands at 147 k-points) to 55 s (bands at 418 k-points) on 16 vCPUs (Intel Xeon), summing to 1.9 min.", "r²SCAN+rVV10 single point with density of states (4 atoms, 1,183 k-points, spin-polarised): 16 s on 16 vCPUs (Intel Xeon).", "r²SCAN+rVV10+SOC single point with density of states (4 atoms, 1,183 k-points): 73 s on 16 vCPUs (Intel Xeon).", "r²SCAN+rVV10+SOC single point with band energies (4 atoms, 1,183 k-points, bands at 11 k-points): 42 s on 16 vCPUs (Intel Xeon).", "Together these used 96 vCPU-minutes."]}}